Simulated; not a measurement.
{"formula": "WIrZn", "space_group": "P4/nmm", "property": "Bader charges", "method": {"name": "r²SCAN, with Bader's analysis of the density", "program": "our DFT code", "known_error": "In our tests on over 100 crystals, our DFT code's and VASP's mean charges of an element differed by 0.01 e in the median, and by about 0.3 e at most, in perchlorates, where our DFT code's match a calculation with all the electrons."}, "notes": ["A Bader charge is not an oxidation state: in a salt it's usually smaller, and in an alloy it also counts how the atoms share the space.", "Our own script averages the atoms' charges, and gives any maximum of the density on a bond between two like atoms of a non-metal or metalloid to those atoms.", "Electrons between the atoms, as in an electride, count as an atom's unless the density has a maximum there.", "The values leave out spin–orbit coupling."], "structure": {"origin_choice": 2, "cell": {"a": 2.814, "c": 11.009}, "sites": [["W", "2c", 0.25, 0.25, 0.0978], ["Ir", "2c", 0.25, 0.25, 0.7385], ["Zn", "2c", 0.25, 0.25, 0.419]], "relaxed_in": "r²SCAN", "starting_structure": "a calculated one from the Alexandria database"}, "values": {"mean_charges_e": {"W": 0.54, "Ir": -0.84, "Zn": 0.3}, "mean_basin_volumes_Å3": {"W": 14.6, "Ir": 17.1, "Zn": 11.9}}, "ground_state": {"method": "r²SCAN", "program": "our DFT code", "energy_above_hull_meV_per_atom": 47, "magnetic_order": "none"}, "run_times": {"this_property": ["Our DFT code, r²SCAN single point with Bader charges (6 atoms, 972 k-points): 19 s on 4 vCPUs (AMD EPYC)."]}}